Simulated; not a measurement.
{"formula": "Mg7Mn5O12", "space_group": "P3m1", "property": "relaxed structure and formation energy", "method": {"name": "r²SCAN+U (U = 1.7 eV on Mn)", "program": "dft", "known_error": "On oxides and halides with a U in our tests, it missed measured formation enthalpies by 0.03 eV per atom and volumes by 1% on average. Its competing phases and elements may have used any of our builds. Put on one zero, their energies agreed within 0.13 meV per atom in nine of ten, but about one magnetic run in fifty ended in another state."}, "notes": ["A learned potential took the relaxation's first steps, and DFT finished it. No distortion of lower symmetry was looked for, except any that an order of spins or orbitals brings, so the crystal may be unstable against one.", "The hull is built from a list of measured and predicted phases of these elements, in the same method. Most of those were relaxed by a learned potential and then loosely by DFT, which in a few left the potential's cell as it was.", "The energies of the metals with a U, and of O₂, F₂ and Cl₂, each have a shift that is fitted to measured formation enthalpies.", "A label such as Mg1 counts that element's sites, in the structure's order.", "The formation energy is relative to hcp Mg, Mn's fitted energy and O₂'s fitted energy.", "Our list of phases has no other structure of this formula, so none was compared.", "The relaxed crystal is itself among the listed phases, one from the Materials Project.", "Its gap is called direct or indirect in the zone of the magnetic cell, which is twice as large as the crystal's primitive cell and folds its bands.", "In our tests on oxides of divalent Mn or Ni, the gap in r²SCAN with a U was mostly too narrow, by up to 1.8 eV.", "r²SCAN+U can choose the wrong magnetic order, or give one to a crystal that really has none."], "caution": "Some of these results are doubtful; see the notes after them.", "values": {"formation_energy_eV_per_atom": -2.582, "energy_above_hull_meV_per_atom": 16, "band_gap_eV": 2.81, "gap_is_direct": true, "least_direct_gap_eV": 2.81, "density_g_per_cm3": 4.41, "volume_Å3_per_atom": 10.0, "magnetic_order": "antiferromagnetic", "kind_of_order_is_decided_in_this_method": true, "net_moment_μB_per_formula_unit": 0.0, "dimensions_of_bonding": 3, "is_polar": true, "nearest_neighbours_Å": {"Mg–O": 2.11, "Mn–O": 2.2}, "neighbours": {"Mg1, Mg2, Mg3, Mg4, Mg5, Mg6 and Mg7": "6 O at 2.11 to 2.13 Å [MgO₆ octahedron]", "Mn1, Mn2, Mn3, Mn4 and Mn5": "6 O at 2.20 to 2.21 Å [MnO₆ octahedron, angles 87 to 93°]", "O1, O5, O9 and O10": "6 Mg at 2.13 Å", "O2, O6, O7, O8, O11 and O12": "3 Mg at 2.11 Å and 3 Mn at 2.21 Å", "O3 and O4": "6 Mn at 2.20 Å"}, "shortest_distances_of_other_pairs_Å": {"Mg–Mg": 2.98, "Mn–Mn": 3.03, "Mg–Mn": 3.07}, "lowest_mixture_of_other_formulas": [{"formula": "MgO", "space_group": "Fm-3m", "share_of_atoms": 0.583, "formation_energy_eV_per_atom": -3.047, "structure_is_from": "the Materials Project"}, {"formula": "MnO", "space_group": "Fm-3m", "share_of_atoms": 0.417, "formation_energy_eV_per_atom": -1.97, "structure_is_from": "the Materials Project"}], "energy_above_that_mixture_meV_per_atom": 16}, "structure": {"cell": {"a": 3.035, "c": 30.089}, "sites": [["Mg", "1a", 0, 0, 0], ["Mg", "1a", 0, 0, 0.2404], ["Mg", "1a", 0, 0, 0.4885], ["Mg", "1a", 0, 0, 0.7443], ["Mg", "1b", "1/3", "2/3", 0.0802], ["Mg", "1b", "1/3", "2/3", 0.3206], ["Mg", "1c", "2/3", "1/3", 0.1603], ["Mn", "1b", "1/3", "2/3", 0.5724], ["Mn", "1b", "1/3", "2/3", 0.8282], ["Mn", "1c", "2/3", "1/3", 0.4045], ["Mn", "1c", "2/3", "1/3", 0.6603], ["Mn", "1c", "2/3", "1/3", 0.9161], ["O", "1a", 0, 0, 0.1202], ["O", "1a", 0, 0, 0.3598], ["O", "1a", 0, 0, 0.6164], ["O", "1a", 0, 0, 0.8721], ["O", "1b", "1/3", "2/3", 0.2003], ["O", "1b", "1/3", "2/3", 0.4492], ["O", "1b", "1/3", "2/3", 0.705], ["O", "1b", "1/3", "2/3", 0.9608], ["O", "1c", "2/3", "1/3", 0.0401], ["O", "1c", "2/3", "1/3", 0.2805], ["O", "1c", "2/3", "1/3", 0.5278], ["O", "1c", "2/3", "1/3", 0.7835]], "relaxed_in": "r²SCAN+U (U = 1.7 eV on Mn)", "before_relaxation": {"source": "a calculated one from the Materials Project", "space_group": "P3m1", "cell": {"a": 3.087, "c": 30.388}, "sites": [["Mg", "1a", 0, 0, 0], ["Mg", "1a", 0, 0, 0.2443], ["Mg", "1a", 0, 0, 0.4938], ["Mg", "1a", 0, 0, 0.7459], ["Mg", "1b", "1/3", "2/3", 0.0811], ["Mg", "1b", "1/3", "2/3", 0.3257], ["Mg", "1c", "2/3", "1/3", 0.1626], ["Mn", "1b", "1/3", "2/3", 0.5768], ["Mn", "1b", "1/3", "2/3", 0.8285], ["Mn", "1c", "2/3", "1/3", 0.4101], ["Mn", "1c", "2/3", "1/3", 0.6636], ["Mn", "1c", "2/3", "1/3", 0.916], ["O", "1a", 0, 0, 0.1217], ["O", "1a", 0, 0, 0.3654], ["O", "1a", 0, 0, 0.6203], ["O", "1a", 0, 0, 0.8721], ["O", "1b", "1/3", "2/3", 0.2034], ["O", "1b", "1/3", "2/3", 0.4547], ["O", "1b", "1/3", "2/3", 0.7073], ["O", "1b", "1/3", "2/3", 0.9605], ["O", "1c", "2/3", "1/3", 0.0405], ["O", "1c", "2/3", "1/3", 0.285], ["O", "1c", "2/3", "1/3", 0.5328], ["O", "1c", "2/3", "1/3", 0.7845]]}}, "notes_on_the_results": {"notes": ["Through its 6 O, each Mg shares edges with 6 to 12 Mg and 0 to 6 Mn, and corners with 0 to 6 Mg (Mg–O–Mg 180°) and 0 to 6 Mn. Through their 6 O, Mn1, Mn2, Mn4 and Mn5 each share edges with 3 Mg and 9 Mn, and corners with 3 Mg and 3 Mn (Mn–O–Mn 180°). Through its 6 O, Mn3 shares edges with 6 Mg and 6 Mn, and corners with 6 Mg.", "In its magnetic order, a distortion strains the crystal by up to 0.4% and shifts atoms by up to 0.03 Å, which is averaged out in the structure that is given.", "Occupations of the d shells' natural orbitals, out of 1 for each spin, with U = 1.7 eV on Mn: Mn1, majority 1.00, 0.99 × 4 and minority 0.10 × 2, 0.04 × 3; Mn2, majority 1.00, 0.99 × 4 and minority 0.10 × 2, 0.04 × 3; Mn3, majority 1.00 × 3, 0.99 × 2 and minority 0.10 × 2, 0.04 × 2, 0.03; Mn4, majority 1.00, 0.99 × 4 and minority 0.10 × 2, 0.04 × 3. Other sites are left out."]}, "run_times": {"relaxation_and_ground_state": ["The learned potential PET-OMat, first guess at the structure, which DFT may not use (24 atoms): 8 s on 4 vCPUs (AMD EPYC).", "r²SCAN+U single point, 20 runs (24 atoms, spin-polarised): from 16 s to 33 s (both of those: 49 k-points, light settings) on 4 vCPUs (AMD EPYC), summing to 6.8 min.", "r²SCAN+U single point, 29 runs (spin-polarised): from 13 s (48 atoms, 24 k-points, light settings) to 50 s (48 atoms, 72 k-points) on 16 vCPUs (AMD EPYC), summing to 9.7 min.", "r²SCAN+U relaxation, 3 runs (spin-polarised): from 20 s (24 atoms, 64 k-points, 5 steps) to 70 s (48 atoms, 32 k-points, 7 steps) on 16 vCPUs (AMD EPYC), summing to 2.6 min.", "r²SCAN+U single point with band energies, 2 runs (48 atoms, 72 k-points, spin-polarised): 40 s (bands at 12 k-points) and 88 s (bands at 59 k-points) on 16 vCPUs (AMD EPYC).", "Together these used 4.3 vCPU-hours."]}}